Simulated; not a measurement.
{"material": "Fm-3m ScSe(100) on Fm-3m Au(100)", "family": "joints between two conductors", "design": {"substrate": "Au", "film": "ScSe", "fit": 1}, "method": "One abrupt interface between two stoichiometric slabs in vacuum, at 0 K, with the film strained to the substrate. Indices are on the axes of each space group's standard setting. Each crystal was relaxed beforehand in r²SCAN+rVV10 in VASP. The learned potential PET-MAD ranked its faces and endings, and with D3 chose the arrangement, and but for magnetic metals and some other magnets set the film's thinning and inner displacements and each slab's far face, which DFT holds as they are. r²SCAN+rVV10 in our DFT code (PAW, 480 eV, dipole correction) relaxed up to 6 Å on each side of the interface, and the same atoms of each slab alone, for up to three pairs of endings. The values are those of the pair with the highest work of separation less the cost of its two cuts, which is the potential's less what the bare slabs gain in DFT.", "check_against_measurements": {"summary": "The works were compared with published values for 30 pairs. The 6 pairs of solid elements, whose values rest on estimated surface energies, were 0.27 J/m² off (root mean square), but the 24 of a metal on a carbide, nitride or boride, mostly measured as liquid drops and then raised by 28% (the median by which the solid metals' calculated surface energies exceed their liquids' measured surface tensions), were 1.3 J/m² too high on average, and their differences hardly beat predicting none (1.15 against 1.26 J/m²). The work functions of 41 faces, nearly all of elements, were 0.31 eV off, and 0.11 eV too low on average. Works between other compounds, and the distance, are unchecked. About a fifth of the library was added after this comparison: most of its magnets, ordered alloys and semimetals, every crystal of over 24 atoms, and those with Pr, Nd or a noble gas.", "properties": {"work of separation": {"bar": "missed, with an error in a change of 1.18 J/m², against a bar of 0.45 and 1.44 for predicting no change", "least_change_taken_as_resolved": "1.45 J/m²"}, "contact potential": {"bar": "missed, with an error in a change of 0.41 eV, against a bar of 0.30 and 0.82 for predicting no change", "least_change_taken_as_resolved": "0.45 eV"}}}, "warnings": ["Nothing tests how far the two crystals would react in time, or whether this interface could be grown. Other faces, endings or oxygen contents can give very different values."], "substrate": {"formula": "Au", "space_group": "Fm-3m", "lattice_lengths_A": [4.112, 4.112, 4.112], "face": "(100)", "cells_in_the_ending": 1, "outer_planes_before_relaxing": "Au, Au at 2.1 Å", "bare_work_function_eV": 5.13}, "film": {"formula": "ScSe", "space_group": "Fm-3m", "lattice_lengths_A": [5.454, 5.454, 5.454], "face": "(100)", "cells_in_the_ending": 1, "outer_planes_before_relaxing": "ScSe, ScSe at 2.7 Å", "on_the_relaxed_bare_face": "each element's outermost atom lies at a depth of 0.0 Å for Se and 0.4 Å for Sc", "note": "The lattice lengths are the unstrained crystal's, and the bare levels the strained film's.", "bare_work_function_eV": 2.99}, "fit": "5 cells of ScSe(100) on 9 of Au(100), with [031] along [011], in 76.1 Å² and 104 atoms; the film is strained by +1.1% and +1.1% in the plane and −0.1% along its normal", "values": {"work_of_separation_J_per_m2": 1.77, "shortest_distance_across_A": 2.63, "contact_potential_eV": -2.14}, "standard_errors": {}, "definitions": {"work_of_separation_J_per_m2": "The energy to part the interface into two relaxed slabs, with the film still strained.", "shortest_distance_across_A": "The shortest distance between an atom of the substrate and one of the film.", "contact_potential_eV": "The film's work function less the substrate's, on the bare faces that join."}, "search": ["the learned potential PET-MAD, with D3's dispersion, relaxed 32 placings, and has a work of separation of 1.87 J/m² for this one", "ScSe ends, before relaxing and in one cell of its face, in ScSe, ScSe at 2.7 Å"], "other_endings": [], "bonding": "shortest distance across 2.63 Å (Sc–Au, the film's atom first); contacts within 1.17 times their covalent radii and 0.7 Å of both atoms' shortest: Sc–Au 18.4 per nm² at 2.63–3.28 Å", "structure": {"cell_A": [[8.722, 0.0, 0.0], [0.0, 8.722, 0.0], [0.0, 0.0, 38.4]], "symbols": "Au Au Au Au Au Au Au Au Au Au Au Au Au Au Au Au Au Au Au Au Au Au Au Au Au Au Au Au Au Au Au Au Au Au Au Au Au Au Au Au Au Au Au Au Au Au Au Au Au Au Au Au Au Au Sc Se Sc Se Sc Se Sc Se Sc Se Sc Se Sc Se Sc Se Sc Se Sc Se Sc Se Sc Se Sc Se Sc Se Sc Se Sc Se Sc Se Sc Se Sc Se Sc Se Sc Se Sc Se Sc Se Sc Se Sc Se", "substrate_atoms": 54, "positions_from_the_learned_potential_A": [[1.46, 1.45, 7.05], [0.0, 8.71, 9.09], [1.46, 1.46, 11.16], [0.0, 0.02, 13.23], [1.45, 1.48, 15.31], [0.07, 0.06, 17.35], [1.46, 4.35, 7.05], [0.0, 2.9, 9.09], [1.46, 4.36, 11.16], [8.72, 2.91, 13.22], [1.44, 4.37, 15.27], [8.59, 3.04, 17.48], [1.46, 7.26, 7.05], [0.0, 5.81, 9.09], [1.46, 7.27, 11.16], [0.01, 5.83, 13.21], [1.49, 7.31, 15.28], [8.72, 5.93, 17.38], [4.36, 1.45, 7.05], [2.91, 8.71, 9.09], [4.37, 1.46, 11.16], [2.92, 0.01, 13.22], [4.35, 1.42, 15.32], [3.01, 8.7, 17.46], [4.36, 4.35, 7.05], [2.91, 2.9, 9.09], [4.37, 4.36, 11.16], [2.9, 2.9, 13.22], [4.32, 4.32, 15.28], [2.78, 2.89, 17.47], [4.36, 7.26, 7.05], [2.91, 5.81, 9.09], [4.37, 7.27, 11.16], [2.91, 5.82, 13.22], [4.38, 7.26, 15.27], [2.91, 5.79, 17.38], [7.27, 1.45, 7.05], [5.82, 8.71, 9.09], [7.28, 1.46, 11.16], [5.82, 0.01, 13.22], [7.27, 1.46, 15.32], [5.93, 8.6, 17.47], [7.27, 4.35, 7.05], [5.82, 2.9, 9.09], [7.28, 4.36, 11.16], [5.81, 2.9, 13.23], [7.27, 4.37, 15.26], [5.73, 2.85, 17.36], [7.27, 7.26, 7.05], [5.82, 5.81, 9.09], [7.28, 7.27, 11.16], [5.81, 5.81, 13.21], [7.27, 7.27, 15.26], [5.82, 5.72, 17.36], [8.15, 8.34, 31.01], [7.28, 5.72, 31.35], [7.28, 5.72, 28.57], [8.15, 8.34, 28.45], [8.15, 8.35, 25.8], [7.28, 5.73, 25.8], [7.28, 5.73, 23.13], [8.15, 8.35, 23.02], [8.09, 8.23, 19.83], [7.28, 5.72, 20.43], [1.18, 4.85, 31.01], [0.3, 2.23, 31.35], [0.3, 2.23, 28.57], [1.17, 4.85, 28.45], [1.17, 4.86, 25.8], [0.3, 2.24, 25.8], [0.31, 2.24, 23.15], [1.17, 4.85, 23.05], [1.33, 4.71, 19.45], [0.3, 2.18, 20.46], [4.67, 6.6, 31.01], [3.79, 3.98, 31.35], [3.79, 3.98, 28.57], [4.66, 6.59, 28.45], [4.66, 6.6, 25.8], [3.79, 3.99, 25.8], [3.79, 4.0, 23.13], [4.66, 6.61, 23.05], [4.46, 6.81, 19.45], [3.85, 4.03, 20.47], [6.41, 3.11, 31.01], [5.54, 0.49, 31.35], [5.54, 0.49, 28.57], [6.4, 3.11, 28.45], [6.41, 3.11, 25.8], [5.53, 0.5, 25.8], [5.53, 0.5, 23.16], [6.41, 3.12, 23.02], [6.48, 3.2, 19.85], [5.53, 0.55, 20.46], [2.92, 1.36, 31.01], [2.05, 7.47, 31.35], [2.05, 7.47, 28.57], [2.92, 1.36, 28.45], [2.92, 1.37, 25.8], [2.04, 7.48, 25.8], [2.05, 7.46, 23.14], [2.92, 1.37, 23.03], [2.92, 1.41, 19.78], [1.98, 7.46, 20.48]], "relaxed_positions_A": [[1.46, 1.45, 7.05], [0.0, 8.71, 9.09], [1.46, 1.46, 11.16], [0.01, 0.01, 13.2], [1.47, 1.47, 15.27], [0.09, 0.02, 17.26], [1.46, 4.35, 7.05], [0.0, 2.9, 9.09], [1.46, 4.36, 11.16], [8.72, 2.9, 13.2], [1.45, 4.36, 15.22], [8.62, 3.01, 17.36], [1.46, 7.26, 7.05], [0.0, 5.81, 9.09], [1.46, 7.27, 11.16], [0.01, 5.83, 13.19], [1.5, 7.29, 15.21], [8.71, 5.89, 17.26], [4.36, 1.45, 7.05], [2.91, 8.71, 9.09], [4.37, 1.46, 11.16], [2.92, 0.02, 13.2], [4.36, 1.43, 15.28], [3.01, 8.68, 17.39], [4.36, 4.35, 7.05], [2.91, 2.9, 9.09], [4.37, 4.36, 11.16], [2.9, 2.89, 13.2], [4.32, 4.33, 15.21], [2.8, 2.9, 17.39], [4.36, 7.26, 7.05], [2.91, 5.81, 9.09], [4.37, 7.27, 11.16], [2.91, 5.81, 13.19], [4.37, 7.26, 15.22], [2.91, 5.79, 17.3], [7.27, 1.45, 7.05], [5.82, 8.71, 9.09], [7.28, 1.46, 11.16], [5.82, 0.01, 13.2], [7.27, 1.45, 15.28], [5.92, 8.61, 17.36], [7.27, 4.35, 7.05], [5.82, 2.9, 9.09], [7.28, 4.36, 11.16], [5.82, 2.89, 13.2], [7.28, 4.36, 15.19], [5.74, 2.89, 17.27], [7.27, 7.26, 7.05], [5.82, 5.81, 9.09], [7.28, 7.27, 11.16], [5.81, 5.8, 13.19], [7.27, 7.27, 15.19], [5.84, 5.74, 17.23], [8.15, 8.36, 30.91], [7.28, 5.74, 31.25], [7.28, 5.74, 28.47], [8.15, 8.35, 28.34], [8.15, 8.36, 25.7], [7.28, 5.75, 25.7], [7.28, 5.75, 22.97], [8.15, 8.36, 22.92], [8.12, 8.27, 19.76], [7.28, 5.74, 20.29], [1.18, 4.87, 30.91], [0.3, 2.25, 31.25], [0.3, 2.25, 28.47], [1.17, 4.86, 28.34], [1.17, 4.87, 25.7], [0.3, 2.26, 25.7], [0.3, 2.26, 22.99], [1.17, 4.87, 22.95], [1.36, 4.73, 19.34], [0.3, 2.21, 20.31], [4.67, 6.61, 30.91], [3.79, 3.99, 31.25], [3.79, 3.99, 28.47], [4.66, 6.61, 28.34], [4.66, 6.62, 25.7], [3.79, 4.0, 25.7], [3.79, 4.0, 22.99], [4.67, 6.62, 22.95], [4.46, 6.8, 19.34], [3.86, 4.07, 20.36], [6.41, 3.12, 30.91], [5.54, 0.5, 31.25], [5.54, 0.5, 28.47], [6.41, 3.12, 28.34], [6.41, 3.13, 25.7], [5.53, 0.51, 25.7], [5.53, 0.5, 23.0], [6.41, 3.13, 22.91], [6.44, 3.21, 19.78], [5.54, 0.56, 20.31], [2.92, 1.38, 30.91], [2.05, 7.48, 31.25], [2.05, 7.48, 28.47], [2.92, 1.38, 28.34], [2.92, 1.38, 25.7], [2.05, 7.49, 25.7], [2.05, 7.48, 22.99], [2.92, 1.38, 22.91], [2.92, 1.41, 19.69], [1.97, 7.45, 20.36]], "largest_force_eV_per_A": 0.034}, "run_times": ["structure search with the learned potential PET-MAD and D3 (104 atoms): 109 s on 16 vCPUs (AMD EPYC).", "r²SCAN+rVV10 relaxation of a slab in our DFT code, 3 runs (50 to 104 atoms): 72 to 226 s each on 16 vCPUs (AMD EPYC).", "r²SCAN+rVV10 single point of a slab in our DFT code, 3 runs (50 to 104 atoms): 49 to 238 s each on 16 vCPUs (AMD EPYC)."]}